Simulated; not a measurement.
{"formula": "TlCuPaS3", "space_group": "Cmcm", "property": "Bader charges", "method": {"name": "r²SCAN, with Bader's analysis of the density", "program": "our DFT code", "known_error": "In our tests on over 100 crystals, our DFT code's and VASP's mean charges of an element differed by 0.01 e in the median, and by about 0.3 e at most, in perchlorates, where our DFT code's match a calculation with all the electrons."}, "notes": ["A Bader charge is not an oxidation state: in a salt it's usually smaller, and in an alloy it also counts how the atoms share the space.", "Our own script averages the atoms' charges, and gives any maximum of the density on a bond between two like atoms of a non-metal or metalloid to those atoms.", "The values leave out spin–orbit coupling.", "The remaining notes are on the crystal's structure and ground state.", "Few compounds of Pa have been made, so a missing competing phase is likelier than usual.", "A partly filled 5f shell has several states in r²SCAN, and a calculation can end in one that is up to 0.1 eV per atom above the lowest, with another gap and another ranking of the magnetic orders.", "r²SCAN puts the filled 5f levels of protactinium too high and the empty ones too low, so the real gap may be much wider than r²SCAN's.", "The ground state's two gaps alone don't show whether spin–orbit coupling has inverted the bands.", "With spin–orbit coupling a gap in r²SCAN is usually too narrow, unless the bands are inverted, so it needn't be nearer the real one than the gap without.", "r²SCAN can choose the wrong magnetic order, or give one to a crystal that really has none."], "caution": "The crystal's structure or ground state is in some doubt; see the notes after the results.", "values": {"mean_charges_e": {"Tl": 0.68, "Cu": 0.44, "Pa": 2.19, "S": -1.1}, "mean_basin_volumes_Å3": {"Tl": 30.4, "Cu": 13.3, "Pa": 19.9, "S": 27.9}}, "structure": {"cell": {"a": 4.023, "b": 14.009, "c": 10.452}, "sites": [["Tl", "4c", 0, 0.2552, 0.25], ["Cu", "4c", 0, 0.5351, 0.25], ["Pa", "4a", 0, 0, 0], ["S", "4c", 0, 0.9406, 0.25], ["S", "8f", 0, 0.3755, 0.5645]], "relaxed_in": "r²SCAN", "starting_structure": "a calculated one from the Open Quantum Materials Database"}, "ground_state": {"method": "r²SCAN", "program": "our DFT code", "energy_above_hull_meV_per_atom": 0, "magnetic_order": "antiferromagnetic"}, "notes_on_the_results": {"notes": ["The remaining notes are on the crystal's structure and ground state.", "The ground state's moments on protactinium are the spins alone, without the orbital moments that spin–orbit coupling brings. The real moments on protactinium, and their order, may be quite different, or they may vanish."]}, "run_times": {"this_property": ["Our DFT code, r²SCAN single point with Bader charges (24 atoms, 72 k-points, spin-polarised): 1.7 min on 16 vCPUs (AMD EPYC)."]}}